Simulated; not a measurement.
{"formula": "Cs2TcOBr5", "space_group": "I4mm", "property": "Bader charges", "method": {"name": "r²SCAN+rVV10, with Bader's analysis of the density", "program": "our DFT code", "known_error": "In our tests on over 100 crystals, our DFT code's and VASP's mean charges of an element differed by 0.01 e in the median, and by about 0.3 e at most, in perchlorates, where our DFT code's match a calculation with all the electrons."}, "notes": ["Sites are numbered by element in the order of the structure's list, and are given only where an element's atoms differ by 0.05 e or more.", "A Bader charge is not an oxidation state: in a salt it's usually smaller, and in an alloy it also counts how the atoms share the space.", "Our own script averages the atoms' charges, and gives any maximum of the density on a bond between two like atoms of a non-metal or metalloid to those atoms."], "caution": "The crystal's structure or ground state is in some doubt; see the notes after the results.", "structure": {"cell": {"a": 7.528, "c": 10.268}, "sites": [["Cs", "4b", 0, 0.5, 0], ["Tc", "2a", 0, 0, 0.2254], ["O", "2a", 0, 0, 0.0648], ["Br", "2a", 0, 0, 0.4887], ["Br", "8c", 0.2372, 0.2372, 0.2497]], "relaxed_in": "r²SCAN+rVV10", "starting_structure": "a calculated one from the Alexandria database"}, "values": {"mean_charges_e": {"Cs": 0.85, "Tc": 1.7, "O": -0.67, "Br": -0.55}, "charges_of_unlike_sites_e": {"Br1": -0.65, "Br2": -0.52}, "mean_basin_volumes_Å3": {"Cs": 37.1, "Tc": 12.9, "O": 19.6, "Br": 36.1}}, "ground_state": {"method": "r²SCAN+rVV10", "program": "our DFT code", "energy_above_hull_meV_per_atom": 87, "magnetic_order": "none"}, "notes_on_the_results": {"notes": ["The remaining notes are on the crystal's structure and ground state.", "At its size, the gap in r²SCAN+rVV10 is typically 20 to 40% too narrow, by our tests, and can be under half the real one."]}, "run_times": {"this_property": ["Our DFT code, r²SCAN+rVV10 single point with Bader charges (9 atoms, 5×5×5 k-mesh): 69 s on 4 vCPUs (Intel Xeon)."]}}